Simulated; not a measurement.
{"formula": "ZnS", "space_group": "R3m", "property": "point defect", "of": {"defect": "interstitial S"}, "method": {"name": "HSE06 supercell at one k-point, with the atoms held where r²SCAN left them after a search in PBEsol, and corrected for its size", "program": "VASP 6.6.1, with our DFT code for the band gap and the permittivities, and pydefect 0.10.1 for the correction", "known_error": "This sort of defect wasn't checked systematically, but donors' levels deeper than 0.1 eV were 0.3 eV from measured ones on average, and anion vacancies' 0.5 eV."}, "notes": ["Charges from +2 to −2 were calculated, in a supercell of 70 atoms whose images lie 10.1 Å apart. There, at one k-point, VASP relaxed 19 defect structures with PBEsol, and then, with r²SCAN, the best at each charge that the defect held. A relaxation stops, often at its first step in the second functional, once it is predicted to gain under 4 meV more in the first or 8 meV in the second, and that gain is counted. One that runs out of steps may have up to 50 meV left. The size correction (after Kumagai and Oba) uses a static permittivity of 8.3 to 8.7 by axis.", "VASP then ran HSE06 on six of the defect's structures and on the perfect cell, with the atoms held. Those are the states that were stable in r²SCAN or might become so, and the hybrid hasn't tested any other charge. The valence-band top is the perfect cell's highest level, moved by r²SCAN's step from its k-point to the true top, and the gap of 3.4 eV is HSE06's by our DFT code.", "Each charge's spin was chosen in PBEsol, at a k-point that splits degenerate levels, so a higher one may be the true one. Only a few of its possible places were calculated, so a lower one may have been missed. Only the nearest neighbours are listed, so longer bonds may be left out.", "The remaining notes are on the crystal's structure and ground state.", "The gap in r²SCAN is typically 20 to 30% too narrow, by our tests."], "caution": "Some of these results are doubtful; see the notes after them.", "structure": {"cell": {"a": 3.807, "c": 46.802}, "sites": [["Zn", "3a", 0, 0, 0], ["Zn", "3a", 0, 0, 0.1334], ["Zn", "3a", 0, 0, 0.2667], ["Zn", "3a", 0, 0, 0.4001], ["Zn", "3a", 0, 0, 0.5335], ["S", "3a", 0, 0, 0.0499], ["S", "3a", 0, 0, 0.1833], ["S", "3a", 0, 0, 0.3166], ["S", "3a", 0, 0, 0.45], ["S", "3a", 0, 0, 0.5834]], "relaxed_in": "r²SCAN", "starting_structure": "a measured one from the Crystallography Open Database"}, "values": {"host_band_gap_eV": 3.42, "stable_charges": [1, 0, -2], "transition_levels": [{"charges": "+1/0", "above_valence_band_eV": 0.61, "below_conduction_band_eV": 2.82}, {"charges": "0/-2", "above_valence_band_eV": 3.1, "below_conduction_band_eV": 0.32}]}, "ground_state": {"method": "r²SCAN", "program": "our DFT code", "energy_above_hull_meV_per_atom": 0, "magnetic_order": "none"}, "notes_on_the_results": {"notes": ["As the Fermi level rises through the gap, the defect's charge goes from +1 to 0, then −2. (+1/0) lies 0.61 eV above the valence-band top and 2.82 eV below the conduction-band bottom. (0/−2) lies 3.10 eV above the valence-band top and 0.32 eV below the conduction-band bottom. It takes more than one electron at once (negative U), and there the charge −1 lies 0.53 eV higher.", "Counting from the valence-band top, the study from r²SCAN's energies, in the same gap, has (+1/0) at 0.68 eV; (0/−2) at 3.05 eV.", "At a charge of −2, it has 6 Zn at 2.36 to 2.67 Å and 1 S at 2.88 Å. At a charge of 0, it has 1 S at 2.04 Å and 2 Zn at 2.26 to 2.33 Å, and one S atom has moved 1.0 Å away from it. At a charge of +1, with one unpaired electron and 73% of the atoms' spin on two S, it has 1 S at 1.98 Å and 1 Zn at 2.32 Å, and one S atom has moved 1.1 Å away from it.", "HSE06 often makes so wide a gap too narrow, by a few tenths of an eV or, in the widest, by over 2 eV, so levels may lie further from one edge or both than is given, and one just inside the true gap may be missed.", "Another form of this crystal is 2 meV per atom lower, so this one may be unstable to a distortion that this supercell can't hold."]}, "run_times": {"this_property": ["Our DFT code, r²SCAN single point (10 atoms, 64 k-points): 6 s on 4 vCPUs (Intel Xeon).", "Our DFT code, HSE06 single point (10 atoms, 64 k-points): 31 s on 16 vCPUs (Intel Xeon).", "Our DFT code, r²SCAN single point with band energies (10 atoms, 121 k-points, bands at 4 k-points): 17 s on 4 vCPUs (Intel Xeon).", "Our DFT code, r²SCAN DFPT Γ-point phonons, permittivity and Born charges with their ground state (10 atoms, 100 k-points, 240-point k-mesh for the field's response in a reduced basis): 8.2 min on 16 vCPUs (Intel Xeon).", "pydefect, finite-size charge corrections, 31 runs: 2 to 4 s each on 4 vCPUs (AMD EPYC), summing to 77 s.", "Its runs, timed or not, include those on the perfect crystal, and the semilocal search for the defect's structures."]}}